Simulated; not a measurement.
{"formula": "CuSCN", "space_group": "Pbca", "property": "the gap and the moments in a hybrid functional", "method": {"name": "a hybrid functional, starting from the crystal as relaxed in r²SCAN", "program": "dft", "settings": {"hybrid": "PBE0"}, "run_in": "PBE0", "as_run": ["The DFT code calculated the crystal as relaxed in r²SCAN, with no atom moved, in PBE0, which has 25% exact exchange at every range, with the rest of exchange and correlation from PBE."], "in_general": "Bands and any moments are made self-consistent in the hybrid from the ground state's magnetic order, with atoms held and without spin–orbit coupling. The less a crystal screens, the more exact exchange it needs. In our tests against 125 nonmagnetic solids' measured gaps, HSE06 was mostly nearer where PBE0 gave under 5 eV, which averaged 0.5 too wide. PBE0 was nearer above. Beyond 6.5 eV both fell short. The DFT code gives the levels and the moments, and our own scripts find the band edges among them."}, "notes": ["The DFT code calculated the crystal as relaxed in r²SCAN, with no atom moved, in PBE0, which has 25% exact exchange at every range, with the rest of exchange and correlation from PBE."], "structure": {"cell": {"a": 6.581, "b": 10.969, "c": 7.146}, "sites": [["Cu", "8c", 0.1411, 0.1858, 0.1534], ["C", "8c", 0.1379, 0.5755, 0.7956], ["N", "8c", 0.1186, 0.0221, 0.2336], ["S", "8c", 0.1698, 0.7149, 0.8814]], "relaxed_in": "r²SCAN", "starting_structure": "a calculated one from the Materials Project"}, "values": {"band_gap_by_PBE0_in_eV": 4.39}, "notes_on_the_results": {"notes": ["Band gap (PBE0): 4.39 eV, indirect, from Γ to a point near k = (0, 0.5, 0.41). The least direct gap is 4.47 eV, at Γ. r²SCAN's own gap is 2.59 eV, and its least direct gap is 2.69 eV. Here k is in the reciprocal axes of the conventional cell."]}, "run_times": {"this_calculation": ["PBE0 single point with band energies (32 atoms, 24 k-points, bands at 5 k-points): 65 s on 32 vCPUs (Intel Xeon)."]}}